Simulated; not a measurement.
{"series": "Permittivity and gap: perovskite AZrO₃, as a (001) film at +2% biaxial strain", "what_changes": "A", "about": "These values are gathered from the members' own records, and the series may have further members that aren't given here. A pair of members is compared in the methods that have both. The methods disagree on it if two put it in opposite orders, each by more than any stated margin, and it's otherwise too close to tell if one is within that margin. Signs are counted likewise. A percentage is null where the mean size is within the margin. Agreement between methods doesn't show that they're right.", "quantities": [{"quantity": "1000 over the static permittivity normal to the film", "methods_and_checks": ["DFT in VASP at 0 K, in small ordered cells, from structures that the learned potential PET-MAD proposed. Each functional has its own relaxations. A ferroelectric cell's permittivity is that of one frozen domain. So a dopant or strain that makes it more polar can lower it here, and yet raise it at room temperature, by bringing the Curie point nearer. No such permittivity has a check against measurements. Of the checks against measurements that bear on such cells, r²SCAN+rVV10 passed 2 and missed 1, as the members' records say."], "members": [{"member": "Ba", "note": "Its own record lists a doubt.", "r²SCAN+rVV10": 25.5, "PBEsol": 21.8, "LDA": 24.6}, {"member": "Ca", "r²SCAN+rVV10": 37.7, "PBEsol": 35.2, "LDA": 39.1}, {"member": "Sr", "r²SCAN+rVV10": 31.3, "PBEsol": 28.9, "LDA": 32.5}], "agreement": {"margin": 0.5, "all methods": {"on_each_member's_sign": {"agree": 3, "disagree": 0}, "on_each_pair's_order": {"agree": 3, "disagree": 0}}, "PBEsol against r²SCAN+rVV10": {"on_each_member's_sign": {"agree": 3, "disagree": 0}, "on_each_pair's_order": {"agree": 3, "disagree": 0}, "mean_difference": -2.87, "mean_absolute_difference_as_percent_of_the_mean_size": 9.1, "mean_absolute_difference_in_changes_between_members_as_percent_of_their_mean_size": 10.7}, "LDA against r²SCAN+rVV10": {"on_each_member's_sign": {"agree": 3, "disagree": 0}, "on_each_pair's_order": {"agree": 3, "disagree": 0}, "mean_difference": 0.567, "mean_absolute_difference_as_percent_of_the_mean_size": 3.7, "mean_absolute_difference_in_changes_between_members_as_percent_of_their_mean_size": 18.9}}}, {"quantity": "1000 over the mean static permittivity", "methods_and_checks": ["DFT in VASP at 0 K, in small ordered cells, from structures that the learned potential PET-MAD proposed. Each functional has its own relaxations. A ferroelectric cell's permittivity is that of one frozen domain. So a dopant or strain that makes it more polar can lower it here, and yet raise it at room temperature, by bringing the Curie point nearer. No such permittivity has a check against measurements. Of the checks against measurements that bear on such cells, r²SCAN+rVV10 passed 2 and missed 1, as the members' records say."], "members": [{"member": "Ba", "note": "Its own record lists a doubt.", "r²SCAN+rVV10": 12.4, "PBEsol": 9.7, "LDA": 13.1}, {"member": "Ca", "r²SCAN+rVV10": 17.8, "PBEsol": 14.5, "LDA": 17.1}, {"member": "Sr", "r²SCAN+rVV10": 23.0, "PBEsol": 21.0, "LDA": 25.2}], "agreement": {"margin": 0.4, "all methods": {"on_each_member's_sign": {"agree": 3, "disagree": 0}, "on_each_pair's_order": {"agree": 3, "disagree": 0}}, "PBEsol against r²SCAN+rVV10": {"on_each_member's_sign": {"agree": 3, "disagree": 0}, "on_each_pair's_order": {"agree": 3, "disagree": 0}, "mean_difference": -2.67, "mean_absolute_difference_as_percent_of_the_mean_size": 15.0, "mean_absolute_difference_in_changes_between_members_as_percent_of_their_mean_size": 12.3}, "LDA against r²SCAN+rVV10": {"on_each_member's_sign": {"agree": 3, "disagree": 0}, "on_each_pair's_order": {"agree": 3, "disagree": 0}, "mean_difference": 0.733, "mean_absolute_difference_as_percent_of_the_mean_size": 6.8, "mean_absolute_difference_in_changes_between_members_as_percent_of_their_mean_size": 27.4}}}, {"quantity": "the permittivity between fields of ±1 MV/cm normal to the film", "methods_and_checks": ["DFT in VASP at 0 K, in small ordered cells, from structures that the learned potential PET-MAD proposed. Each functional has its own relaxations. For such cells it has no check against measurements."], "members": [{"member": "Ba", "note": "Its own record lists a doubt.", "r²SCAN+rVV10": 39.1, "PBEsol": 45.5, "LDA": 40.5}, {"member": "Ca", "r²SCAN+rVV10": 26.6, "PBEsol": 28.4, "LDA": 25.5}, {"member": "Sr", "r²SCAN+rVV10": 32.0, "PBEsol": 34.6, "LDA": 30.7}], "agreement": {"margin": 1.2, "all methods": {"on_each_member's_sign": {"agree": 3, "disagree": 0}, "on_each_pair's_order": {"agree": 3, "disagree": 0}}, "PBEsol against r²SCAN+rVV10": {"on_each_member's_sign": {"agree": 3, "disagree": 0}, "on_each_pair's_order": {"agree": 3, "disagree": 0}, "mean_difference": 3.6, "mean_absolute_difference_as_percent_of_the_mean_size": 11.1, "mean_absolute_difference_in_changes_between_members_as_percent_of_their_mean_size": 36.8}, "LDA against r²SCAN+rVV10": {"on_each_member's_sign": {"agree": 3, "disagree": 0}, "on_each_pair's_order": {"agree": 3, "disagree": 0}, "mean_difference": -0.333, "mean_absolute_difference_as_percent_of_the_mean_size": 3.9, "mean_absolute_difference_in_changes_between_members_as_percent_of_their_mean_size": 21.6}}}, {"quantity": "the gap, in eV", "methods_and_checks": ["DFT in VASP at 0 K, in small ordered cells, from structures that the learned potential PET-MAD proposed. Each functional has its own relaxations, but for the hybrids and any G₀W₀, which are on the r²SCAN+rVV10 structures. Of the checks against measurements that bear on such cells, HSE06 passed 1 and missed none, as the members' records say."], "members": [{"member": "Ba", "note": "Its own record lists a doubt.", "r²SCAN+rVV10": 3.58, "PBEsol": 3.1, "LDA": 3.15, "HSE06": 4.59, "dielectric-dependent hybrid": 4.9}, {"member": "Ca", "r²SCAN+rVV10": 4.53, "PBEsol": 3.97, "LDA": 4.01, "HSE06": 5.63, "dielectric-dependent hybrid": 6.03}, {"member": "Sr", "r²SCAN+rVV10": 4.18, "PBEsol": 3.65, "LDA": 3.69, "HSE06": 5.24, "dielectric-dependent hybrid": 5.66}], "agreement": {"margin": 0.02, "all methods": {"on_each_member's_sign": {"agree": 3, "disagree": 0}, "on_each_pair's_order": {"agree": 3, "disagree": 0}}, "PBEsol against r²SCAN+rVV10": {"on_each_member's_sign": {"agree": 3, "disagree": 0}, "on_each_pair's_order": {"agree": 3, "disagree": 0}, "mean_difference": -0.523, "mean_absolute_difference_as_percent_of_the_mean_size": 12.8, "mean_absolute_difference_in_changes_between_members_as_percent_of_their_mean_size": 8.4}, "LDA against r²SCAN+rVV10": {"on_each_member's_sign": {"agree": 3, "disagree": 0}, "on_each_pair's_order": {"agree": 3, "disagree": 0}, "mean_difference": -0.48, "mean_absolute_difference_as_percent_of_the_mean_size": 11.7, "mean_absolute_difference_in_changes_between_members_as_percent_of_their_mean_size": 9.5}, "HSE06 against r²SCAN+rVV10": {"on_each_member's_sign": {"agree": 3, "disagree": 0}, "on_each_pair's_order": {"agree": 3, "disagree": 0}, "mean_difference": 1.06, "mean_absolute_difference_as_percent_of_the_mean_size": 25.8, "mean_absolute_difference_in_changes_between_members_as_percent_of_their_mean_size": 9.5}, "dielectric-dependent hybrid against r²SCAN+rVV10": {"on_each_member's_sign": {"agree": 3, "disagree": 0}, "on_each_pair's_order": {"agree": 3, "disagree": 0}, "mean_difference": 1.43, "mean_absolute_difference_as_percent_of_the_mean_size": 35.0, "mean_absolute_difference_in_changes_between_members_as_percent_of_their_mean_size": 18.9}}}]}